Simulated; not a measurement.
{"formula": "La3Cu3Sb4", "space_group": "I-43d", "property": "point defect", "of": {"defect": "Mg on La's site"}, "method": {"name": "HSE06 supercell at one k-point, with the atoms held where r²SCAN left them after a search in PBEsol, and corrected for its size", "program": "VASP 6.6.1, with our DFT code for the band gap and the permittivities, and pydefect 0.10.1 for the correction"}, "notes": ["Only the nearest neighbours are listed, so longer bonds may be left out.", "A shallow level's depth isn't the hybrid's own, since the model takes its mass and permittivity from the study in r²SCAN."], "caution": "Some of these results are doubtful; see the notes after them.", "structure": {"cell": {"a": 9.888}, "sites": [["La", "12a", 0.375, 0, 0.25], ["Cu", "12b", 0.875, 0, 0.25], ["Sb", "16c", 0.0779, 0.0779, 0.0779]], "relaxed_in": "r²SCAN", "starting_structure": "a calculated one from the Materials Project"}, "values": {"host_band_gap_eV": 0.54, "stable_charges": [0, -1], "transition_levels": [{"charges": "0/-1", "above_valence_band_eV": 0.02, "below_conduction_band_eV": 0.51, "kind": "shallow acceptor"}]}, "ground_state": {"method": "r²SCAN", "program": "our DFT code", "energy_above_hull_meV_per_atom": 0, "magnetic_order": "none"}, "notes_on_the_results": {"notes": ["Charges from +1 to −1 were calculated, in a supercell of 60 atoms whose images lie 9.9 Å apart. There, at one mean-value k-point, away from Γ, VASP relaxed nine defect structures with PBEsol, and then, with r²SCAN, the best at each charge that the defect held. A relaxation stops, often at its first step in the second functional, once it is predicted to gain under 4 meV more in the first or 8 meV in the second, and that gain is counted. One that runs out of steps may have up to 50 meV left. The size correction (after Kumagai and Oba) uses a static permittivity of 25, from our DFT code's perturbation theory with r²SCAN. That functional gives this crystal a direct gap of only 0.43 eV, so the permittivity is a rough one, from a coarse k-mesh that avoids the points of high symmetry.", "VASP then ran HSE06 on two of the defect's structures and on the perfect cell, with the atoms held. Those are the states that were stable in r²SCAN or might become so, and the hybrid hasn't tested any other charge. The valence-band top is the perfect cell's highest level, moved by r²SCAN's step from its k-point to the true top, and the gap of 0.5 eV is HSE06's by our DFT code. These values leave out spin–orbit coupling, which narrows the ground state's gap by 0.10 eV.", "As the Fermi level rises through the gap, the defect's charge goes from 0 to −1. (0/−1) is shallow: no deeper state of its hole was found, and a hydrogen-like model with a calculated band mass of 1 free-electron masses binds it by roughly 0.022 eV. No positive state was found to be stable in the gap.", "Counting from the valence-band top, the study from r²SCAN's energies, in the same gap, has (0/−1) shallow, about 0.022 eV from the valence-band top by a hydrogen-like model.", "At a charge of −1, it has 4 Cu at 2.80 to 2.95 Å and 6 Sb at 3.26 to 3.37 Å, where La had 4 Cu at 3.03 Å and 8 Sb at 3.36 to 3.48 Å (of which 2 Sb are now 3.72 to 3.75 Å away), and lies 0.3 Å off the site.", "In HSE06 some of the charge is in a band at a charge of 0, so that state is left out.", "Much of the conduction-band bottom lies on La, whose 4f levels r²SCAN misplaces, so the defect's levels are less sure than usual.", "These further numbers aren't settled. A state at a charge of 0 isn't counted, since some of the charge is in a band. If it is counted, then by HSE06's own states, at 0 and −1, (0/−1) lies 0.06 eV above the valence-band top. The energy of so spread a hole depends on the cell. At its one k-point, the perfect crystal's highest filled level lies 0.15 eV below the valence-band top, and the hole gains up to 0.09 eV by exchange with itself.", "The remaining notes are on the crystal's structure and ground state.", "The ground state's band edges weren't searched for again with spin–orbit coupling, so its gap with that may be too wide.", "In r²SCAN, a gap as narrow as this crystal's is often half the real one, or less."], "on_the_method": {"known_error": "Only two deep acceptors' levels were checked, which were 0.06 and 0.13 eV deeper than measured."}}, "run_times": {"this_property": ["Our DFT code, r²SCAN single point (20 atoms, 3×3×3 k-mesh): 12 s on 4 vCPUs (Intel Xeon 6975P-C).", "Our DFT code, HSE06 single point with band energies (20 atoms, 32 k-points, bands at 1 k-point): 5.2 min on 16 vCPUs (Intel Xeon).", "Our DFT code, r²SCAN single point with band energies (20 atoms, 4×4×4 k-mesh, bands at 4 k-points): 39 s on 4 vCPUs (Intel Xeon).", "Our DFT code, r²SCAN DFPT permittivity and Born charges with their ground state (20 atoms, 3×3×3 k-mesh): 15 min on 16 vCPUs (Intel Xeon).", "Our DFT code, r²SCAN DFPT Γ-point phonons with their ground state (20 atoms, 3×3×3 k-mesh): 24 min on 16 vCPUs (AMD EPYC).", "pydefect, finite-size charge corrections, 8 runs: 2 to 3 s each on 4 vCPUs (AMD EPYC), summing to 18 s.", "Its runs, timed or not, include those on the perfect crystal, and the semilocal search for the defect's structures."]}}